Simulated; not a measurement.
{"formula": "KGdPdO3", "space_group": "C2/m", "property": "magnetocrystalline anisotropy and orbital moments", "method": {"name": "r²SCAN with spin–orbit coupling, in the projected form, by second variation, and then self-consistently", "program": "dft", "known_error": "On insulators of Gd and Eu in our tests, the results that passed our checks missed the measured anisotropy by up to 0.4 meV for each such atom. r²SCAN has no unique form for spins that can tilt. On 60 random magnets with small cells, in the DFT code but with older PAW data and coarser k-meshes, the spin–orbit part in its multicollinear form, which we trust less, differed from the projected form's by a median of 21%, and had the other sign for 6."}, "notes": ["These values belong to the calculated collinear order, which may well not be the real one, and another order would have others.", "A half-filled f shell has next to no orbital moment, so its own anisotropy is small. In our tests on gadolinium and on compounds of it and of europium, the results that passed our checks missed the measured anisotropy by up to 0.4 meV for each such atom in insulators, in r²SCAN, and by up to 1.8 in metals, in PBEsol.", "The anisotropy is for 0 K, and includes the dipolar energy. We haven't tested the orbital moments against measurements.", "The remaining notes are on the crystal's structure and ground state.", "r²SCAN can choose the wrong magnetic order, or give one to a crystal that really has none."], "structure": {"cell": {"a": 13.033, "b": 3.908, "c": 7.337, "beta": 104.48}, "sites": [["K", "4i", 0.1436, 0, 0.0635], ["Gd", "4i", 0.15, 0, 0.5768], ["Pd", "4i", 0.4929, 0, 0.7245], ["O", "4i", 0.0064, 0, 0.3115], ["O", "4i", 0.3293, 0, 0.6319], ["O", "4i", 0.3471, 0, 0.2268]], "relaxed_in": "r²SCAN", "starting_structure": "a measured one from the Crystallography Open Database"}, "values": {"anisotropy_constant_MJ_per_m3": 0.3, "anisotropy_energy_meV_per_magnetic_atom": 0.17, "easy_axis": "[0.02 0 1]", "hard_axis": "[1 0 0.38]", "direction_is_clear_of_the_known_error": false, "orbital_moments_μB": {"spins along [0.02 0 1]": {"Gd": 0.018}, "spins along b": {"Gd": 0.016}}}, "ground_state": {"method": "r²SCAN", "program": "dft", "energy_above_hull_meV_per_atom": 6, "magnetic_order": "antiferromagnetic"}, "notes_on_the_results": {"notes": ["In the calculated order, spins are opposed in all of the Gd–Gd pairs at 3.65 Å and in all at 3.79 Å. The real crystal's pattern can be another.", "Spin–orbit coupling is added to the collinear state by second variation, and then self-consistently. In r²SCAN the spin moments within atomic spheres are Gd ±6.84 μB. Without spin–orbit coupling, and on a rough k-mesh, the gap is about 1.0 eV. With the coupling, the narrowest in the self-consistent runs is 0.97 eV.", "The easiest direction comes out as [0.02 0 1]. Spins along b cost 0.172 meV per magnetic atom more, and along [1 0 0.38], the hardest, 0.467. The barrier between the first two is K = 0.304 MJ/m³, to within about 0.005 from the k-points and their smearing. K is less than semilocal functionals can miss by for half-filled f shells, so which direction is easier isn't settled.", "In meV per magnetic atom, the energy along b less that along [0.02 0 1] is made of +0.267 from spin–orbit coupling in second variation, −0.004 from making it self-consistent and −0.092 from the dipolar fields between the atoms (without a sample's shape). Half the change in each element's spin–orbit energy is K +0.001, Gd +0.197, Pd +0.049, O +0.000. That splits what two elements cause together equally between them, and would add up to the first part if second order were exact.", "Orbital moments are means over a site's atoms, projected on orthogonalised (Löwdin) atomic orbitals, in second variation, and positive where parallel to the atom's spin.", "The dipolar part is summed over the spin density of the run without spin–orbit coupling. It leaves out each atom's field on itself, taking an atom to be all the points that lie nearest to it. With touching spheres as the atoms, it would be −0.091 meV per magnetic atom, in place of −0.092.", "In its projected form, r²SCAN sees the spin density only along the direction that is being tested, so a tilt of the spins away from that direction has no exchange field.", "The finest k-mesh has 768 points, with a smearing of 0.05 eV. The directions are compared by their free energies at that smearing. The PAW data and the cutoff, of 594 eV, are the defaults of the DFT code.", "The remaining notes are on the crystal's structure and ground state.", "At its size, the gap in r²SCAN is typically 20 to 40% too narrow, by our tests, and can be under half the real one."]}, "run_times": {"this_property": ["r²SCAN single point, 2 runs (12 atoms, spin-polarised): 8 s (60 k-points) and 10 s (96 k-points) on 16 vCPUs (Intel Xeon).", "NumPy and SciPy, dipolar sum over the spin density: 3 s on 16 vCPUs (Intel Xeon).", "r²SCAN single point with force-theorem magnetic anisotropy, continued from the converged state (12 atoms, 96 k-points, 768-point k-mesh for the non-self-consistent bands, spin-polarised): 1.8 min on 16 vCPUs (Intel Xeon).", "r²SCAN+SOC single point, 4 runs (12 atoms, 768 k-points, non-collinear): 3.4 to 4.2 min each on 16 vCPUs (Intel Xeon), summing to 15 min.", "Together these used 4.5 vCPU-hours."]}}